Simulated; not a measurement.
{"formula": "Ag5ZnSb", "space_group": "P4/mmm", "property": "electric field gradients and quadrupole couplings", "method": {"name": "r²SCAN", "program": "dft", "known_error": "In our tests on 74 crystals, 83 quadrupole couplings of various elements lay typically 10% from the measured ones, and within 25% four times in five, though small ones can be far off."}, "notes": ["The gradients are for atoms at rest. Vzz is the tensor's principal value of largest size. A coupling is the size of eQVzz/h, for the isotope's tabulated quadrupole moment Q (Stone, IAEA, INDC(NDS)-0833, 2021). A site's number counts its element's sites in the structure's order.", "Spin–orbit coupling is left out, which can move the gradients at and beside Sb. In our tests it moved some heavy elements' by next to nothing, and Bi's in Bi₂Se₃ by over half."], "caution": "Some of these results are doubtful; see the notes after them.", "values": {"sites": {"Ag1": {"Vzz_1e21_V_per_m2": -0.75, "asymmetry": 0.0}, "Ag2": {"Vzz_1e21_V_per_m2": -0.55, "asymmetry": 0.62}, "Zn": {"Vzz_1e21_V_per_m2": -1.3, "asymmetry": 0.0, "isotope": "67Zn", "quadrupole_coupling_size_MHz": 3.83, "highest_NQR_line_MHz": 1.15}, "Sb": {"Vzz_1e21_V_per_m2": 5.14, "asymmetry": 0.0, "Vzz_axis": "along c", "isotope": "121Sb", "quadrupole_coupling_size_MHz": 67.5, "highest_NQR_line_MHz": 20.2}}}, "structure": {"cell": {"a": 4.062, "c": 8.164}, "sites": [["Ag", "1a", 0, 0, 0], ["Ag", "4i", 0, 0.5, 0.2453], ["Zn", "1c", 0.5, 0.5, 0], ["Sb", "1b", 0, 0, 0.5]], "relaxed_in": "r²SCAN", "starting_structure": "a calculated one from the Alexandria database"}, "ground_state": {"method": "r²SCAN", "program": "dft", "energy_above_hull_meV_per_atom": 118, "magnetic_order": "none"}, "notes_on_the_results": {"notes": ["By Löwdin's projections, Sb's p orbital along the axis of Vzz holds 1.27 electrons, and the two across it 1.27 each on average. These counts move charge from anions to cations, so they compare only between sites with like neighbours, and to about 0.03 electron. In our tests an imbalance of under 0.2 electron followed the gradient poorly.", "At Ag1, Ag2 and Zn, a coarser mesh of k-points may change the gradient by up to a quarter, or by 0.04 × 10²¹ V/m² where it is small."]}, "run_times": {"this_property": ["r²SCAN single point with electric field gradients (7 atoms, 2,744 k-points): 21 s on 16 vCPUs (Intel Xeon).", "r²SCAN single point with electric field gradients (7 atoms, 1,352 k-points): 42 s on 4 vCPUs (Intel Xeon).", "r²SCAN single point (7 atoms, 648 k-points): 41 s on 4 vCPUs (Intel Xeon).", "Together these used 11 vCPU-minutes."]}}